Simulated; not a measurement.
{"formula": "HfNbS4", "space_group": "P2/m", "property": "optical response and colour of a metal", "method": {"name": "r²SCAN+rVV10", "program": "dft", "known_error": "In our tests on 21 metals, its reflectance near 633 nm missed the measured one by 4 percentage points in the median, but by 19 to 28 in copper, TiN and AuAl₂, and in an earlier test by 38 in VN."}, "notes": ["The spectrum is that of independent particles, without local fields or spin–orbit coupling. The free electrons' damping isn't calculated, but taken as 0.1 eV. The transitions between bands are smeared by 0.1 eV, and their lifetimes, which would smooth peaks and dips, are left out.", "A reflectance is a flat surface's at normal incidence, and the colour is that of its mirror reflection in daylight. They and ε are means over polarisations. The film is free-standing and has that mean ε, and the sunlight is AM1.5G. The sphere is far smaller than the wavelength, and a value for a range is a mean over photon energy.", "Local fields would change ε most for light polarised perpendicular to its layers.", "The lowest plasmon is taken as the first energy at which ε₁ rises through zero with an ε₂ under 2, or under 5 if that zero is sharp. The strongest peak of energy loss can lie far higher."], "caution": "The crystal's structure or ground state is in some doubt; see the notes after the results.", "structure": {"cell": {"a": 6.085, "b": 3.484, "c": 6.33, "beta": 107.83}, "sites": [["Hf", "1a", 0, 0, 0], ["Nb", "1e", 0.5, 0.5, 0], ["S", "2m", 0.2588, 0, 0.754], ["S", "2n", 0.2526, 0.5, 0.2475]], "relaxed_in": "r²SCAN+rVV10", "starting_structure": "a calculated one from the Alexandria database"}, "values": {"unscreened_plasma_energy_of_free_electrons_eV": 3.28, "least_unscreened_plasma_energy_over_polarisations_eV": 1.34, "polarisation_of_plasmon_and_onset": "in the direction in which the crystal conducts best", "lowest_plasmon_eV": 1.2, "interband_onset_eV": null, "width_of_clear_window_above_plasmon_eV": 0.02, "reflectance_percent": {"450 nm": 27, "550 nm": 38, "633 nm": 34, "650 nm": 33}, "permittivity_at_633_nm": {"ε1": 8.8, "ε2": 8.5}, "interband_ε2": {"0.5 eV": 2.4, "0.75 eV": 0.98, "1 eV": 1.1, "1.25 eV": 2.0, "1.5 eV": 3.6, "2 eV": 9.1, "3 eV": 5.1, "5 eV": 8.2}, "colour_CIELAB": {"L*": 67, "a*": -5, "b*": 11, "C*": 12}, "sunlight_absorbed_by_an_opaque_piece_percent": 66, "daylight_through_a_10_nm_film_percent": 44, "width_of_hyperbolic_range_eV": 0.59, "absorption_of_a_small_sphere_in_water_um2_per_um3": {"400 to 700 nm": 16, "700 to 1350 nm": 7.5}, "mean_interband_ε2_from_800_to_2500_nm": 1.8}, "ground_state": {"method": "r²SCAN+rVV10", "program": "dft", "energy_above_hull_meV_per_atom": 71, "magnetic_order": "none"}, "notes_on_the_results": {"notes": ["The free electrons' plasma energy is 3.28 eV (4.2 along b, 3.6 along a and 1.3 perpendicular to the ab plane). The plasmon is given for light polarised in the direction in which the crystal conducts best. With the transitions between bands, the lowest plasmon lies at 1.20 eV, where that polarisation's ε₁ rises through zero and ε₂, with the free electrons' part, is 1.9.", "Up to 8 eV, the mean ε₂ of the transitions between bands has local peaks of 10 at 2.1 eV, 8.9 at 5.5 eV and 9.0 at 6.3 eV. For light polarised in the direction in which the crystal conducts best, the ε₂ of the transitions between bands is already over 1 at 0.3 eV, the lowest energy that is looked at, so no onset is given. But it falls under 1 higher up. Counting only energies below 5 eV, it stays there longest from 0.85 eV, and that stretch ends at 1.22 eV. It stays under 1 from the plasmon up to 1.22 eV, which is a clear window of 0.02 eV, less than the transitions are smeared by.", "At 633 nm, by axis, ε is 7.7 + 7.9i along b, 9.0 + 3.9i at 7° from c and 9.8 + 14i nearly perpendicular to the bc plane. Depending on the polarisation, the reflectance runs from 27 to 43%, a contrast of 16 points.", "Between 0.5 and 5 eV, a small sphere of it in water absorbs with its most prominent peak at 1.10 eV, where its cross-section for each volume is 22 μm² per μm³ and ε is −3.3 + 2.0i for the polarisation that absorbs most. The sphere's plasmon needs ε₁ near −3.5 and a small ε₂.", "From 0.55 eV to 1.14 eV the crystal is hyperbolic: ε₁ is negative for one polarisation and positive for another, and in both larger in size than ε₂. The loss matters least at 0.72 eV, where ε is −25 + 6.0i along b and 4.5 + 0.73i perpendicular to the ab plane. Its lower end is set by the positive ε₁, and just beyond it ε is 1.5 + 1.6i perpendicular to the ab plane. Its upper end is set by the negative ε₁, and just beyond it ε is −1.6 + 1.9i along b.", "The remaining notes are on the crystal's structure and ground state.", "Another structure of this formula, one built by analogy in space group C2/m, lies 7 meV per atom below the crystal."]}, "run_times": {"this_property": ["r²SCAN+rVV10 single point with independent-particle optics (6 atoms, 480 k-points, 240-point k-mesh for the optics, 80 bands, k·p interpolation between the k-points): 87 s on 4 vCPUs (Intel Xeon)."]}}